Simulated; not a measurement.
{"formula": "Cs3Tb2DyS6", "space_group": "C2/m", "property": "point defect", "of": {"defect": "Ba on Cs's site", "site": ["Cs", "4g", 0, 0.3331, 0]}, "method": {"name": "r²SCAN+rVV10 supercell at one k-point, searched from several starting structures in PBEsol, corrected for its size, and set against HSE06's band edges", "program": "VASP 6.6.1, with our DFT code for the band edges and the permittivity, and pydefect 0.10.1 for the correction"}, "notes": ["Charges from +1 to −1 were calculated, in a supercell of 48 atoms whose images lie 11.7 Å apart. There, at one mean-value k-point, away from Γ, VASP relaxed eleven defect structures with PBEsol, and then, with r²SCAN+rVV10, the best at each charge that the defect held. A relaxation stops, often at its first step in the second functional, once it is predicted to gain under 4 meV more in the first or 8 meV in the second, and that gain is counted. One that runs out of steps may have up to 50 meV left. The size correction (after Kumagai and Oba) uses a static permittivity of 8.8 to 13.4 by axis. Of two sites it is on the one that is lowest at a charge of +1, by 0.00 eV in PBEsol. Its other charges were started only there, and on another site its levels may differ.", "The remaining notes are on the crystal's structure and ground state.", "Tb and Dy are calculated as trivalent, with their 4f electrons held in the core, so those moments and levels are left out. Their PAW files are pslibrary's, regenerated with an added f projector that was set by agreement with VASP.", "The gap in r²SCAN+rVV10 is usually too narrow, but the 4f levels that are left out, above all Pr's and Tb's, can really lie inside a wide gap, and make the real one narrower still."], "caution": "Some of these results are doubtful; see the notes after them.", "structure": {"cell": {"a": 7.043, "b": 12.2, "c": 8.36, "beta": 106.31}, "sites": [["Cs", "2a", 0, 0, 0], ["Cs", "4g", 0, 0.3331, 0], ["Tb", "4h", 0, 0.1666, 0.5], ["Dy", "2d", 0, 0.5, 0.5], ["S", "4i", 0.2291, 0, 0.6835], ["S", "8j", 0.2271, 0.334, 0.6833]], "relaxed_in": "r²SCAN+rVV10", "starting_structure": "a calculated one from the Alexandria database"}, "values": {"host_band_gap_eV": 2.99, "stable_charges": [1, 0], "transition_levels": [{"charges": "+1/0", "above_valence_band_eV": 2.95, "below_conduction_band_eV": 0.05, "kind": "shallow donor"}], "formation_energy_with_fermi_level_at_valence_band_top_eV": {"+1": -1.96, "0": 0.99}, "formation_energy_with_fermi_level_in_mid_gap_eV": -0.46, "growth_for_these_energies": {"favours_the_defect": "most", "chemical_potentials_from_elements_at_0_K_eV": {"Ba": -0.88, "Cs": 0.0}, "in_equilibrium_with": ["solid CsTbS₂ from the Materials Project", "solid BaS from the Materials Project", "solid TbS from the Materials Project"]}}, "ground_state": {"method": "r²SCAN+rVV10", "program": "our DFT code", "energy_above_hull_meV_per_atom": 3, "magnetic_order_without_4f_moments": "none"}, "notes_on_the_results": {"notes": ["Aligned by the mean electrostatic potential, HSE06's valence-band top lies 0.37 eV below r²SCAN+rVV10's, and its conduction-band bottom 0.22 eV above r²SCAN+rVV10's, whose gap is 2.40 eV with the supercell's settings. The 4f electrons of Tb and Dy are held in the core, so any band edge, level or trapping that they would bring is left out. Unless it is said below, a deep level stays put while those edges move, so its depth changes by that edge's shift.", "The level (+1/0) is shallow: no deeper state of its electron was found by a search that began in PBEsol, and a hydrogen-like model with a calculated band mass of 0.46 free-electron masses binds it by roughly 0.046 eV.", "At a charge of +1, it has 6 S at 3.30 Å and 6 Cs at 4.16 to 4.20 Å, where Cs had 6 S at 3.46 Å and 6 Cs at 4.07 Å.", "These energies put the crystal 3 meV per atom above its competing phases of other formulas, which is within the functional's error, so it is taken as level with them, which narrows the chemical potentials' range or fixes them.", "At a charge of −1 the extra electrons spread widely from each of the search's usual starting structures that settled in PBEsol, whose conduction band lies too low. So four distorted starting structures were relaxed again at a k-point where that band lies 0.34 eV higher. None gave a settled structure with those electrons localised in the gap. A DX centre isn't ruled out.", "With the Fermi level less than 1.96 eV above the valence-band top its energy is below zero, so it would form until it had pushed the Fermi level back.", "Only the nearest neighbours are listed, so longer bonds may be left out. HSE06 often makes so wide a gap too narrow, by a few tenths of an eV or, in the widest, by over 2 eV, so levels may lie further from one edge or both than is given, and one just inside the true gap may be missed. The edges' error also passes into the formation energies of charged states, and of those with a shallow or localised carrier."], "on_the_method": {"known_error": "Twenty donors' levels were 0.15 eV from measured ones on average, but the seven deeper than 0.1 eV were 0.4 off and the worst 1.4; formation energies were 0.5 eV off for Schottky and Frenkel pairs, nearly all in halides, and a like calculation of neutral oxygen vacancies was 0.8 eV off."}}, "run_times": {"this_property": ["Our DFT code, r²SCAN single point, 2 runs (12 atoms): 14 s (30 k-points) and 31 s (108 k-points) on 4 vCPUs (Intel Xeon).", "Our DFT code, r²SCAN single point with band energies, 2 runs (12 atoms, 30 k-points): 10 s (bands at 51 k-points) and 17 s (bands at 77 k-points) on 16 vCPUs (Intel Xeon).", "Our DFT code, r²SCAN single point with band energies, 2 runs (12 atoms): 23 s (4×4×4 k-mesh, bands at 4 k-points) and 28 s (30 k-points, bands at 36 k-points) on 4 vCPUs (Intel Xeon).", "Our DFT code, HSE06 single point with band energies (12 atoms, 30 k-points, bands at 3 k-points): 3.1 min on 16 vCPUs (Intel Xeon).", "Our DFT code, r²SCAN DFPT Γ-point phonons, permittivity and Born charges with their ground state (12 atoms, 48 k-points, 4×4×4 k-mesh for the field's response in a reduced basis, 288-point k-mesh for the sum of the electric susceptibility): 9.8 min on 16 vCPUs (Intel Xeon).", "pydefect, finite-size charge corrections, 10 runs: 1 s each on 4 vCPUs (AMD EPYC), summing to 10 s.", "Its runs, timed or not, include those on the perfect crystal, and any on an element, but not those behind its hull of competing phases."]}}